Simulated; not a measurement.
{"formula": "Cd2ZnTe3", "space_group": "Cc", "property": "point defect", "of": {"defect": "Te on Zn's site"}, "method": {"name": "DD-RSH-CAM supercell at one k-point, with the atoms held where r²SCAN+rVV10 left them after a search in PBEsol, and corrected for its size", "program": "VASP 6.6.1, with our DFT code for the band gap and the permittivities, and pydefect 0.10.1 for the correction", "known_error": "This sort of defect wasn't checked systematically, but donors' levels deeper than 0.1 eV were 0.4 eV from measured ones on average, and anion vacancies' 0.2 eV."}, "notes": ["Charges from +4 to −2 were calculated, in a supercell of 48 atoms whose images lie 11.9 Å apart. There, at one mean-value k-point, away from Γ, VASP relaxed 28 defect structures with PBEsol, and then, with r²SCAN+rVV10, the best at each charge that the defect held. A relaxation stops, often at its first step in the second functional, once it is predicted to gain under 4 meV more in the first or 8 meV in the second, and that gain is counted. One that runs out of steps may have up to 50 meV left. The size correction (after Kumagai and Oba) uses a static permittivity of 10.5 to 10.6 by axis.", "The remaining notes are on the crystal's structure and ground state.", "The gap in r²SCAN+rVV10 is typically 20 to 30% too narrow, by our tests.", "With spin–orbit coupling a gap in r²SCAN+rVV10 is usually too narrow, so it needn't be nearer the real one than the gap without."], "caution": "Some of these results are doubtful; see the notes after them.", "values": {"host_band_gap_eV": 2.18, "stable_charges": [2, 1, 0, -1, -2], "transition_levels": [{"charges": "+2/+1", "above_valence_band_eV": 0.3, "below_conduction_band_eV": 1.89}, {"charges": "+1/0", "above_valence_band_eV": 0.72, "below_conduction_band_eV": 1.46}, {"charges": "0/-1", "above_valence_band_eV": 1.56, "below_conduction_band_eV": 0.62}, {"charges": "-1/-2", "above_valence_band_eV": 1.59, "below_conduction_band_eV": 0.6}]}, "structure": {"cell": {"a": 7.791, "b": 13.542, "c": 7.771, "beta": 109.16}, "sites": [["Cd", "4a", 0, 0.0845, 0], ["Cd", "4a", 0.0022, 0.2542, 0.4994], ["Zn", "4a", 0.0006, 0.4203, 0.9987], ["Te", "4a", 0.1166, 0.4253, 0.3602], ["Te", "4a", 0.1208, 0.2601, 0.8823], ["Te", "4a", 0.1423, 0.0843, 0.3832]], "relaxed_in": "r²SCAN+rVV10", "starting_structure": "a calculated one from the Alexandria database"}, "ground_state": {"method": "r²SCAN+rVV10", "program": "our DFT code", "energy_above_hull_meV_per_atom": 4, "magnetic_order": "none"}, "notes_on_the_results": {"notes": ["VASP then ran DD-RSH-CAM on five of the defect's structures and on the perfect cell, with the atoms held. Those are the states that were stable in r²SCAN or might become so, and the hybrid hasn't tested any other charge. The valence-band top is the perfect cell's highest level, moved by r²SCAN's step from its k-point to the true top, and the gap of 2.2 eV is DD-RSH-CAM's by our DFT code. These values leave out spin–orbit coupling, which narrows the ground state's gap by 0.26 eV. DD-RSH-CAM's share of exact exchange falls from 100% at short range to 13% at long range, which is the inverse of the crystal's electronic permittivity, and is half way between at 0.4 Å.", "As the Fermi level rises through the gap, the defect's charge goes from +2 to +1, then 0, then −1, then −2. (+2/+1) lies 0.30 eV above the valence-band top and 1.89 eV below the conduction-band bottom. (+1/0) lies 0.72 eV above the valence-band top and 1.46 eV below the conduction-band bottom. (0/−1) lies 1.56 eV above the valence-band top and 0.62 eV below the conduction-band bottom. (−1/−2) lies 1.59 eV above the valence-band top and 0.60 eV below the conduction-band bottom.", "Counting from the valence-band top, the study from r²SCAN+rVV10's energies, in HSE06's gap of 1.8 eV, has (+2/+1) at 0.13 eV; (+1/0) at 0.56 eV; (0/−1) at 1.31 eV; (−1/−2) at 1.39 eV. That puts (+2/+1) 1.64 eV, (+1/0) 1.21 eV, (0/−1) 0.46 eV and (−1/−2) 0.37 eV below HSE06's conduction-band bottom.", "At a charge of +2, it has 4 Te at 2.91 to 3.00 Å, where Zn had 4 Te at 2.64 Å. At a charge of +1, with one unpaired electron and 87% of the atoms' spin on two Te, it has 4 Te at 2.90 to 3.32 Å, where Zn had 4 Te at 2.64 Å, and lies 0.8 Å off the site. At a charge of 0, it has 3 Te at 2.91 to 2.96 Å, where Zn had 4 Te at 2.64 Å (of which 1 Te is now 3.68 Å away), and lies 1.1 Å off the site. At a charge of −1, with one unpaired electron and 63% of the atoms' spin on one Te, it has 3 Te at 2.90 to 3.32 Å and 1 Cd at 3.24 Å, where Zn had 4 Te at 2.64 Å (of which 1 Te is now 3.72 Å away), and lies 1.5 Å off the site, and one Te atom has moved 1.0 Å away from the defect's site. At a charge of −2, it has 1 Zn at 2.68 Å, 2 Te at 2.81 to 3.24 Å and 1 Cd at 2.90 Å, where Zn had 4 Te at 2.64 Å (of which 2 Te are now 3.77 to 3.84 Å away), and lies 2.0 Å off the site, and one Te atom has moved 1.7 Å away from the defect's site.", "That near the valence-band top, and at so high a charge, (+2/+1) may not lie in the gap at all, given the error of the correction for the cell's size.", "At a charge of −2 it has moved so far that it is really an interstitial beside a vacancy. Only the nearest neighbours are listed, so longer bonds may be left out.", "The charge −1 is stable by only 0.02 eV, which is within this method's error, so it may not be stable at all."]}, "run_times": {"this_property": ["Our DFT code, r²SCAN DFPT permittivity and Born charges with their ground state (12 atoms, 4×4×4 k-mesh, 6×6×6 k-mesh for the density and further k-points of its own for the field's response): 3.1 min on 16 vCPUs (AMD EPYC).", "Our DFT code, RPA@r²SCAN dielectric matrix at one q-point with its ground state (12 atoms, 1 k-point, 1,615 empty bands, 150 eV screening cutoff): 21 s on 16 vCPUs (AMD EPYC).", "Our DFT code, DD-RSH-CAM single point (12 atoms, 36 k-points): 4.3 min on 16 vCPUs (Intel Xeon).", "Our DFT code, r²SCAN single point, 2 runs (12 atoms): 16 s (3×3×3 k-mesh) and 49 s (108 k-points) on 4 vCPUs (AMD EPYC).", "Our DFT code, r²SCAN single point with band energies (12 atoms, 3×3×3 k-mesh, bands at 80 k-points): 20 s on 16 vCPUs (AMD EPYC).", "Our DFT code, r²SCAN single point with band energies, 2 runs (12 atoms): 19 s (3×3×3 k-mesh, bands at 5 k-points) and 30 s (60 k-points, bands at 4 k-points) on 4 vCPUs.", "Our DFT code, HSE06 single point (12 atoms, 36 k-points): 2.8 min on 16 vCPUs (AMD EPYC).", "Our DFT code, r²SCAN DFPT Γ-point phonons, permittivity and Born charges with their ground state (12 atoms, 4×4×4 k-mesh, 6×6×6 k-mesh for the density and further k-points of its own for the field's response): 3.5 min on 16 vCPUs (AMD EPYC).", "pydefect, finite-size charge corrections, 30 runs: 2 to 5 s each on 4 vCPUs, summing to 76 s.", "Its runs, timed or not, include those on the perfect crystal, and the semilocal search for the defect's structures."]}}